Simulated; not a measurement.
{"formula": "YbPdIn2", "space_group": "Cmcm", "property": "optical response and colour of a metal", "method": {"name": "r²SCAN", "program": "dft", "known_error": "In our tests on 21 metals, its reflectance near 633 nm missed the measured one by 4 percentage points in the median, but by 19 to 28 in copper, TiN and AuAl₂, and in an earlier test by 38 in VN."}, "notes": ["The spectrum is that of independent particles, without local fields or spin–orbit coupling. The free electrons' damping isn't calculated, but taken as 0.1 eV. The transitions between bands are smeared by 0.1 eV, and their lifetimes, which would smooth peaks and dips, are left out.", "A reflectance is a flat surface's at normal incidence, and the colour is that of its mirror reflection in daylight. They and ε are means over polarisations. The film is free-standing and has that mean ε, and the sunlight is AM1.5G. The sphere is far smaller than the wavelength, and a value for a range is a mean over photon energy. The dip is the lowest clear local minimum from 390 to 750 nm, and its place is only rough.", "Correlation, which makes the electrons of a narrow f band heavier, is left out, so the real plasma energies are probably lower. r²SCAN misplaces the f levels of Yb, so the transitions from or to them are unreliable.", "The lowest plasmon is taken as the first energy at which ε₁ rises through zero with an ε₂ under 2, or under 5 if that zero is sharp. The strongest peak of energy loss can lie far higher. Over 8 eV ε₁ often grazes zero, so the plasmon can be many eV wide, and another zero could have counted. Its energy hasn't been tested against measurement.", "The remaining notes are on the crystal's structure and ground state.", "r²SCAN binds trivalent Yb too weakly, by about 0.6 eV for each Yb atom beyond its usual error, and divalent YbCl₂ by 0.4, in our tests against measurement. It also puts Yb's filled 4f levels too high, which narrows the gap of a compound of divalent Yb or closes it."], "caution": "The crystal's structure or ground state is in some doubt; see the notes after the results.", "values": {"unscreened_plasma_energy_of_free_electrons_eV": 4.08, "least_unscreened_plasma_energy_over_polarisations_eV": 3.87, "polarisation_of_plasmon_and_onset": "along c", "lowest_plasmon_eV": 11.42, "interband_onset_eV": null, "reflectance_percent": {"450 nm": 54, "550 nm": 53, "633 nm": 54, "650 nm": 56}, "permittivity_at_633_nm": {"ε1": -3.1, "ε2": 15}, "dip_in_reflectance": {"wavelength_nm": 580, "reflectance_percent": 52}, "interband_ε2": {"0.5 eV": 112, "0.75 eV": 42, "1 eV": 28, "1.25 eV": 26, "1.5 eV": 23, "2 eV": 15, "3 eV": 11, "5 eV": 5.0}, "plasmonic_quality_−ε1/ε2_at_633_nm": 0.21, "colour_CIELAB": {"L*": 78, "a*": 0, "b*": -1, "C*": 1}, "sunlight_absorbed_by_an_opaque_piece_percent": 38, "daylight_through_a_10_nm_film_percent": 27, "width_of_hyperbolic_range_eV": 0.0, "absorption_of_a_small_sphere_in_water_um2_per_um3": {"400 to 700 nm": 18, "700 to 1350 nm": 5.6}, "mean_interband_ε2_from_800_to_2500_nm": 40}, "structure": {"cell": {"a": 4.442, "b": 10.342, "c": 7.767}, "sites": [["Yb", "4c", 0, 0.0681, 0.25], ["Pd", "4c", 0, 0.784, 0.25], ["In", "8f", 0, 0.3576, 0.0519]], "relaxed_in": "r²SCAN", "starting_structure": "a calculated one from the Materials Project"}, "ground_state": {"method": "r²SCAN", "program": "dft", "energy_above_hull_meV_per_atom": 0, "magnetic_order": "none"}, "notes_on_the_results": {"notes": ["The free electrons' plasma energy is 4.08 eV (4.0 along a, 3.9 along b and 4.3 along c). The plasmon is given for light polarised along c, where the crystal conducts best. That polarisation's ε₁ first rises through zero at 2.99 eV, but with an ε₂ of 11 that is too damped to count as a plasmon. The lowest zero that is sharp, or has little loss, is the plasmon at 11.42 eV.", "For light polarised along c, the ε₂ of the transitions between bands is already over 1 at 0.3 eV, the lowest energy that is looked at, so no onset is given. A clear window, in which it stays under 1 just above the plasmon, is looked for only where the plasmon lies under 5 eV.", "At 633 nm, depending on the polarisation, it reflects 53% along a, 53% along b and 56% along c, a contrast of 3 points.", "The absorption of a small sphere of it in water has no strong, clear peak between 0.5 and 5 eV, but rises to 98 μm² per μm³ by 5 eV. The sphere's plasmon needs ε₁ near −3.5 and a small ε₂.", "From 3.00 eV to 3.34 eV, ε₁ is negative for one polarisation and positive for another, and that is the widest of several such stretches. But to count as hyperbolic it has to be larger in size than ε₂ in both, and no such range is 0.05 eV wide. Within that stretch it comes nearest at 3.16 eV, where ε is −2.5 + 9.6i along a, −8.4 + 10i along b and 2.1 + 13i along c.", "The remaining notes are on the crystal's structure and ground state.", "Learned potentials relaxed some other structures of this formula and put them higher, and DFT didn't calculate them, so one may still be lower.", "Spin–orbit coupling takes the ground state's density of states at the Fermi level from 0.73 to 1.71 per eV per atom. So large a change may come from a sharp peak, and is then unreliable."]}, "run_times": {"this_property": ["r²SCAN single point with independent-particle optics (8 atoms, 400 k-points, 71 empty bands): 17 min on 4 vCPUs (AMD EPYC)."]}}